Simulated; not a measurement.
{"formula": "LaRuP2", "space_group": "P2_1/m", "property": "plasma frequency and Fermi velocity", "method": {"name": "r²SCAN", "program": "The DFT code and BoltzTraP2 26.3.1", "known_error": "In our tests on 28 metals, its plasma frequencies missed the measured ones by 13% in the median and were mostly too high, most of all in the magnets Fe and FeSn, at 1.7 and 2.6 times the measured."}, "notes": ["BoltzTraP2 interpolated the bands from 364 irreducible k-points. The sums over the Fermi surface are at 300 K, without spin–orbit coupling. The plasma frequency is Drude's, unscreened. All electrons are taken to have one mean free path λ, which isn't calculated. Correlations that make electrons heavier are left out."], "values": {"plasma_frequency_eV": 2.53, "rms_fermi_velocity_1e5_m_per_s": 3.42, "resistivity_times_mean_free_path_1e-16_ohm_m2": 28.1, "lowest_plasma_frequency_eV": 1.68, "highest_plasma_frequency_eV": 3.23, "resistivity_times_mean_free_path_along_best_axis_1e-16_ohm_m2": 18.8, "resistivity_times_mean_free_path_along_worst_axis_1e-16_ohm_m2": 53.8}, "structure": {"cell": {"a": 4.069, "b": 3.983, "c": 9.94, "beta": 93.04}, "sites": [["La", "2e", 0.212, 0.25, 0.2269], ["Ru", "2e", 0.7501, 0.25, 0.5007], ["P", "2e", 0.2651, 0.25, 0.6183], ["P", "2e", 0.6474, 0.25, 0.0066]], "relaxed_in": "r²SCAN", "starting_structure": "a calculated one from the Open Quantum Materials Database"}, "ground_state": {"method": "r²SCAN", "program": "dft", "energy_above_hull_meV_per_atom": 108, "magnetic_order": "none"}, "notes_on_the_results": {"notes": ["The plasma frequency is 3.23 eV along b, 2.45 at 2° from a and 1.68 at 2° from the normal to the ab plane, with a root mean square of 2.53. On their own k-mesh, these sums have 0.42 states per eV and atom at the Fermi level.", "The resistivity times λ is 18.8 × 10⁻¹⁶ Ω m² along b, 28.8 at 2° from a and 53.8 at 2° from the normal to the ab plane, with a harmonic mean of 28.1."]}, "run_times": {"this_property": ["r²SCAN single point with band energies, 3 runs (8 atoms, 280 k-points): from 8 s (bands at 140 k-points) to 14 s (bands at 364 k-points) on 16 vCPUs, summing to 32 s.", "BoltzTraP2, band interpolation and Boltzmann transport, 2 runs (8 atoms, 5 bands): 3 s (140 irreducible k-points) and 3 s (364 irreducible k-points) on 4 vCPUs (AMD EPYC).", "Together these used 8.9 vCPU-minutes."]}}